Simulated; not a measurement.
{"title": "Cl₂ breaking its Cl–Cl bond, on bare wurtzite ZnO(10-10)", "sort": "an etchant's dissociation", "process": "chemical etching, by neutral molecules or atoms in a vacuum, with no ions, light or solvent", "equation": "the surface + Cl₂(g) → Cl (on 1 O and 1 Zn) + Cl (on 2 Zn), with the surface's Zn114–O121 formed, and Zn114–O122 parted", "notation": "A star marks an atom that is bound to the rest of the solid, a dot a dangling bond, and (g) one molecule or atom in the gas.", "surface": "bare wurtzite ZnO(10-10).", "molecules": ["Cl₂, chlorine"], "series": [{"series": "A molecule breaks one of its bonds on a bare surface (the surface: bare wurtzite ZnO(10-10))", "what_changes": "the etchant", "here": "Cl₂"}, {"series": "A molecule breaks one of its bonds on a bare surface (the etchant: Cl₂)", "what_changes": "the surface and its site", "here": "bare wurtzite ZnO(10-10)"}], "method": {"slab": "The slab was cut from the bulk crystal, with 4 bilayers, of which the lowest 2 are held. Its back is bare and relaxed. For this record DFT relaxed all but the 64 held atoms of the slab's 128 (Zn₆₄O₆₄), in a periodic cell of 12.90 by 10.39 Å at 90° (1.34 nm²) that is 25 Å high. The cell's sides and the held atoms' places were set beforehand, with our DFT code, another plane-wave PAW code.", "dft": "Plane-wave PAW DFT in VASP 6.6.1, with a cutoff of 500 eV, the Γ point alone, Gaussian smearing of 0.01 eV and a dipole correction. Each gas is one molecule in a box, at the same cutoff. The PAW datasets are VASP's Cl_h, O_GW_new and Zn_GW, whose projectors are applied in real space on slabs. Structures were converged on r²SCAN+rVV10's own forces, to 0.03 eV/Å unless a doubt says otherwise, by our optimiser, in which a learned potential only chooses the next point. Each energy is then a single point from a fresh start, with its total moment held at a whole number. Where a closed shell on a slab had orbitals that polarise easily, or a narrow gap, a start with opposed moments was tried too, and a triplet if that won, if the gap was narrow or, in r²SCAN+rVV10, if one atom had filled and empty levels close together. A molecule with a small gap was tried at other total moments. Other methods began from r²SCAN+rVV10's moments, and on a slab kept an open shell's total. The lowest state is given, and that search can miss a lower one. The values in HSE06-D3(BJ), rev-vdW-DF2 and RPBE are such single points on r²SCAN+rVV10's structures, and not those methods' own minima or saddles. RPBE has no dispersion term, so can put a state that dispersion binds, as it does a large adsorbed molecule, far too high. Short launches in RPBE start each run, seed its spins, and print the charges of r²SCAN+rVV10's orbitals, which they then hold still. Their energies and forces, of which VASP can warn, aren't used. HSE06's exact exchange is on VASP's coarser grid (PRECFOCK = Fast), which by an estimate puts about 1% of such cases off by 0.02 to 0.05 eV, or over 10% of a small value.", "search": "Paths were searched with the potential PET-MAD (PET-MAD-S 1.6, learned from r²SCAN without spin), with D3(BJ) added. From 3 choices of reacting atoms it relaxed 112 poses with the bonds half made, tried to climb from 17 of them to saddles, and drove the bonds from 10 other starts, and found 10 paths, repeats included. 6 of the lowest paths were then tried in DFT. The record gives one that runs downhill from the gas if there is one, and otherwise the lowest, preferring those without side reactions. Each saddle has a negative curvature in DFT, and was followed down on both sides. A lower path, or another reaction altogether, may exist. Any barrier between the gas and the path's start wasn't searched for in DFT. Beside those counts, a second search from 37 new starts, with another learned potential, offered DFT two further paths. The path that is given came from it. The lowest product was sought from poses of the whole gas, and then by 200 relaxations in another learned potential, with the fragments set down at random sites or as in like cases' products. DFT relaxed 4 of the forms that those searches gave. The times that are listed leave out those searches' runs on the potentials.", "zero_point_terms": "They are harmonic, from the vibrations of 10 atoms at and around the reacting bonds, with all the others held. DFT's are from central differences of 0.03 Å, which soften the turning of an X–H, so that a free H₂'s or HF's reads up to about 200i cm⁻¹. "}, "known_errors": ["This sort of step hasn't been checked against measurements. Where 17 saddles from the same search were set against experiments, mostly for small molecules on silicon and metals, r²SCAN+rVV10's energy from the gas was off by 0.38 eV on average (70% of their mean size), and too low in 16. These checks, and any counts of repeated searches, are from calculations in our DFT code, another code. The quickest 26 of 28 steps that were searched afresh in both codes had the same sort of outcome, though in one a search found only a part of the path. Their r²SCAN+rVV10 barriers and other energies differed by a mean 0.018 eV (under 2%), and by at most 0.05 eV but for two reaction energies (0.13 and 0.28 eV), whose searches probably found different products. The other 2 weren't compared.", "In a random 44 steps with a whole barrier, a harder search from another seed moved that by a mean 0.04 eV (3%), and lowered no highest saddle by over 0.05 eV, but in two it found only a barrier 0.3 or 0.5 eV (5 or 48%) higher. Of eight with a partial or stray path, it lowered one by 1.05 eV (75% of those barriers' mean). Of 11 with no barrier, it gave a saddle in one. ", "Energies are electronic ones, extrapolated to no smearing, with no zero-point, thermal or entropy terms and no spin–orbit coupling. They hold for this slab and coverage, and the slab's size wasn't varied for this case.", "The usual search tries only some starts, at nearby pairs of sites, so for a dissociation it can miss a much easier route, such as an attack from another side or by a farther atom."], "doubts": ["Some of these results are doubtful; see the notes after them."], "reacting_bonds": {"mechanism_searched": "One Cl–Cl bond parts. The halves were drawn towards open atoms of the surface, but are free to end anywhere, or to part further.", "site_and_mechanism": "with Cl drawn to Zn and Cl to O", "bonds_to_break": ["Cl129–Cl130"], "pairs_that_the_search_drew_together": ["Zn113–Cl129", "O122–Cl130"]}, "outcome": "One saddle was found on the path. The lowest product found is Cl (on 1 O) + Cl (on 2 Zn).", "values": [{"quantity": "barrier", "definition": "The energy of the saddle less that of the path's start.", "eV": {"r²SCAN+rVV10": 0.13, "HSE06-D3(BJ)": 0.09, "rev-vdW-DF2": 0.25, "RPBE": 0.24}, "agreement": "The slab's 3 methods with dispersion span 0.16 eV, or 123% of r²SCAN+rVV10's value.", "zero_point_term_to_add_eV": {"r²SCAN+rVV10": -0.05}}, {"quantity": "saddle's energy from the gas", "definition": "The energy of the saddle less that of the reactants apart. It's negative where the saddle lies below the gas's level.", "eV": {"r²SCAN+rVV10": -0.73, "HSE06-D3(BJ)": -0.61, "rev-vdW-DF2": -0.54, "RPBE": -0.02}, "agreement": "The slab's 3 methods with dispersion agree on the sign, and span 0.19 eV, or 26% of r²SCAN+rVV10's value.", "zero_point_term_to_add_eV": {"r²SCAN+rVV10": -0.03}}, {"quantity": "reverse barrier", "definition": "The energy of the saddle less that of the path's end.", "eV": {"r²SCAN+rVV10": 0.69, "HSE06-D3(BJ)": 0.73, "rev-vdW-DF2": 0.58, "RPBE": 0.56}, "agreement": "The slab's 3 methods with dispersion span 0.15 eV, or 22% of r²SCAN+rVV10's value.", "zero_point_term_to_add_eV": {"r²SCAN+rVV10": -0.03}}, {"quantity": "adsorption energy", "definition": "The energy of the path's start less that of the reactants apart. It's negative where the gas binds, before it reacts. Only places near the reacting sites were searched.", "eV": {"r²SCAN+rVV10": -0.86, "HSE06-D3(BJ)": -0.7, "rev-vdW-DF2": -0.79, "RPBE": -0.27}, "agreement": "The slab's 3 methods with dispersion agree on the sign, and span 0.16 eV, or 19% of r²SCAN+rVV10's value. RPBE, without dispersion, has the same sign as r²SCAN+rVV10.", "zero_point_term_to_add_eV": {"r²SCAN+rVV10": 0.02}}, {"quantity": "reaction energy", "definition": "The energy of the path's end less that of the reactants apart. It's negative where the step releases energy. The product is the minimum in which this path ends, and may not be the lowest.", "eV": {"r²SCAN+rVV10": -1.42, "HSE06-D3(BJ)": -1.34, "rev-vdW-DF2": -1.12, "RPBE": -0.58}, "agreement": "The slab's 3 methods with dispersion agree on the sign, and span 0.30 eV, or 21% of r²SCAN+rVV10's value. RPBE, without dispersion, has the same sign as r²SCAN+rVV10.", "zero_point_term_to_add_eV": {"r²SCAN+rVV10": 0.0}}, {"quantity": "reaction energy to the lowest product found", "definition": "The energy of the same bond's splitting, to the lowest product of a separate search over sites and conformers, which a learned potential proposed and DFT relaxed. No path to that product was calculated. This case's series take this value. In it Cl129 is bonded to Zn113 and Zn115; Cl130 is bonded to O121.", "eV": {"r²SCAN+rVV10": -1.6, "HSE06-D3(BJ)": -1.52, "rev-vdW-DF2": -1.35, "RPBE": -0.76}, "agreement": "The slab's 3 methods with dispersion agree on the sign, and span 0.25 eV, or 16% of r²SCAN+rVV10's value. RPBE, without dispersion, has the same sign as r²SCAN+rVV10."}], "rate_constants": {"about": "log₁₀ of rates in s⁻¹ over one saddle at one site, by harmonic transition-state theory. Each takes its method's energies, and r²SCAN+rVV10's quantum vibrations of the atoms that the zero-point terms cover, with those under 50 cm⁻¹ raised to that. The spread is that of the methods with dispersion. It isn't the whole error, since tunnelling, other paths, anharmonic motion and the other atoms' entropy are left out. None is given where a barrier is too low for the theory, or from a molecule that the method binds by under 3kT. They haven't been checked against measurements, and aren't rates of growth or etching.", "tables": [{"of": "From the path's start over the saddle. The molecule can desorb instead, so this doesn't rank gases by how readily they react.", "rates": [{"celsius": 25, "log10_per_second": {"r²SCAN+rVV10": 11.3, "HSE06-D3(BJ)": 11.8, "rev-vdW-DF2": 9.2, "RPBE": 9.3}, "spread_in_decades": 2.6}, {"celsius": 250, "log10_per_second": {"r²SCAN+rVV10": 12.0, "HSE06-D3(BJ)": null, "rev-vdW-DF2": 10.9, "RPBE": 10.9}}, {"celsius": 600, "log10_per_second": {"r²SCAN+rVV10": null, "HSE06-D3(BJ)": null, "rev-vdW-DF2": 11.8, "RPBE": 11.8}}]}, {"of": "Backwards from the path's end over the saddle.", "rates": [{"celsius": 25, "log10_per_second": {"r²SCAN+rVV10": 1.6, "HSE06-D3(BJ)": 0.9, "rev-vdW-DF2": 3.5, "RPBE": 3.9}, "spread_in_decades": 2.6}, {"celsius": 250, "log10_per_second": {"r²SCAN+rVV10": 6.5, "HSE06-D3(BJ)": 6.1, "rev-vdW-DF2": 7.6, "RPBE": 7.8}, "spread_in_decades": 1.5}, {"celsius": 600, "log10_per_second": {"r²SCAN+rVV10": 9.2, "HSE06-D3(BJ)": 8.9, "rev-vdW-DF2": 9.8, "RPBE": 10.0}, "spread_in_decades": 0.9}]}]}, "states": {"about": "All of these are r²SCAN+rVV10's, unless a key names another method. An atom's number is its place in the cell, and a bonded neighbour is any atom within about 1.3 times the sum of the covalent radii, which at a saddle can be a mere contact. Energies count from the surface before the step, with any arriving gas far away. An imaginary wavenumber is from DFT's curvature along a direction that the optimiser's model gave, so its size is roughly a lower limit. A slab's gap and edges are those of the whole thin slab at its k-points, surface states and underside included, so they aren't the material's own. Where a molecule has no bound empty level, its LUMO is a state of its box. The dipole is the whole cell's, and is positive where its positive end is on top. Bader's charges are from VASP's smooth valence density, in basins that critic2 found, and in tests lay up to 0.23 e from those of our DFT code (about 6% of Si's, and 10% of H's). ", "in_order": [{"state": "the surface before the step", "is": "a minimum", "bonded_neighbours_Å": {"Zn113": "O121 1.84, O107 1.91, O105 1.91", "O122": "Zn114 1.84, Zn100 1.91, Zn98 1.91"}, "bader_charges_e": {"Zn113": 1.22, "O122": -1.22}, "gap_eV": {"r²SCAN+rVV10": 1.23, "HSE06-D3(BJ)": 2.51}, "band_edges_from_the_vacuum_eV": {"r²SCAN+rVV10": {"highest_filled": -5.91, "lowest_empty": -4.68}, "HSE06-D3(BJ)": {"highest_filled": -6.72, "lowest_empty": -4.21}}, "dipole_e_Å": -0.02}, {"state": "the arriving gas", "is": "a molecule of Cl₂", "lengths_Å": {"Cl129–Cl130": 1.99}, "bonded_neighbours_Å": {"Cl129": "Cl130 1.99", "Cl130": "Cl129 1.99"}, "bader_charges_e": {"Cl129": 0.0, "Cl130": 0.0}, "homo_lumo_gap_eV": {"r²SCAN+rVV10": 3.5, "HSE06-D3(BJ)": 4.8}}, {"state": "the path's start", "is": "a minimum", "energy_eV": -0.86, "lengths_Å": {"Cl129–Cl130": 2.11, "Zn113–Cl129": 3.32, "O122–Cl130": 2.28}, "bonded_neighbours_Å": {"Zn113": "O121 1.87, O107 1.96, O105 1.96, Cl130 2.50", "O122": "Zn114 1.87, Zn98 1.96, Zn100 1.96", "Cl129": "Cl130 2.11", "Cl130": "Cl129 2.11, Zn113 2.50"}, "bader_charges_e": {"Zn113": 1.25, "O122": -1.13, "Cl129": -0.15, "Cl130": 0.0, "sum over the atoms from the gas": -0.16}, "gap_eV": {"r²SCAN+rVV10": 1.23, "HSE06-D3(BJ)": 2.51}, "dipole_e_Å": -0.17, "other_bonds_since_the_reactants": "Zn113–Cl130 formed"}, {"state": "the saddle", "is": "a saddle", "energy_eV": -0.73, "lengths_Å": {"Cl129–Cl130": 2.91, "Zn113–Cl129": 2.2, "O122–Cl130": 1.77}, "bonded_neighbours_Å": {"Zn113": "O121 2.03, O105 2.06, O107 2.07, Cl129 2.20", "O122": "Cl130 1.77, Zn98 2.10, Zn100 2.12, Zn114 2.16", "Cl129": "Zn113 2.20", "Cl130": "O122 1.77"}, "bader_charges_e": {"Zn113": 1.23, "O122": -0.9, "Cl129": -0.59, "Cl130": 0.11, "sum over the atoms from the gas": -0.48}, "gap_eV": {"r²SCAN+rVV10": 1.24, "HSE06-D3(BJ)": 2.52}, "dipole_e_Å": -0.45, "other_bonds_since_the_reactants": "Zn114–O121 formed"}, {"state": "the path's end", "is": "a minimum", "energy_eV": -1.42, "lengths_Å": {"Cl129–Cl130": 4.1, "Zn113–Cl129": 2.32, "O122–Cl130": 1.68}, "bonded_neighbours_Å": {"Zn113": "O121 1.99, O107 2.00, O105 2.01, Cl129 2.32", "O122": "Cl130 1.68, Zn98 2.00, Zn100 2.02", "Cl129": "Zn113 2.32, Zn115 2.42", "Cl130": "O122 1.68, Zn114 2.40"}, "bader_charges_e": {"Zn113": 1.25, "O122": -0.86, "Cl129": -0.61, "Cl130": 0.17, "sum over the atoms from the gas": -0.45}, "gap_eV": {"r²SCAN+rVV10": 1.24, "HSE06-D3(BJ)": 2.53}, "dipole_e_Å": -0.08, "other_bonds_since_the_reactants": "Zn114–O121, Zn114–Cl130 and Zn115–Cl129 formed, and Zn114–O122 parted"}]}, "structures": {"about": "Positions in Å of the reacting groups and the atoms that hold them, with the vacuum along +z. The minima and saddles are r²SCAN+rVV10's. The slab is periodic in its plane, so two bonded atoms may be printed a cell apart.", "the path's start": "Zn98 -0.04 0.00 14.45; Zn100 3.30 0.00 14.44; O105 0.01 1.95 14.36; O107 3.25 1.95 14.35; Zn113 1.63 2.63 15.24; Zn114 1.63 -2.42 15.02; Zn115 4.85 2.78 15.00; O121 1.63 4.49 15.34; O122 1.63 -0.57 15.30; Cl129 1.68 2.38 18.55; Cl130 1.66 0.90 17.04", "the saddle": "Zn98 0.02 0.03 14.44; Zn100 3.24 0.03 14.43; O105 0.15 2.00 14.45; O107 3.10 1.99 14.42; Zn113 1.64 2.96 15.50; Zn114 1.62 -3.22 15.08; Zn115 4.79 2.64 15.07; O121 1.61 4.97 15.18; O122 1.61 -1.07 15.24; Cl129 1.89 2.66 17.66; Cl130 1.67 -0.09 16.71", "the path's end": "Zn98 -0.05 0.07 14.46; Zn100 3.35 0.09 14.42; O105 0.12 2.04 14.49; O107 3.16 2.00 14.23; Zn113 1.74 2.85 15.36; Zn114 1.64 -3.54 15.30; Zn115 4.69 2.62 15.39; O121 1.62 4.83 15.21; O122 1.65 -0.64 15.24; Cl129 3.08 2.25 17.16; Cl130 1.66 -1.55 16.65"}, "notes_on_the_results": {"doubts": ["Another proposed path, which might be lower, came to nothing in DFT. It reacted in another way first."]}, "run_times": ["search for the step's paths with the learned potential PET-MAD and D3(BJ) (130 atoms): 2,635 s on 16 vCPUs (AMD EPYC).", "starts for a second search with the learned potential PET-MAD and D3(BJ) (130 atoms): 252 s on 8 vCPUs (AMD EPYC).", "searches for saddles and their ends with a learned potential, and not DFT (130 atoms): 60 s on one shared H100.", "single points on a second search's paths with the learned potential PET-MAD and D3(BJ) (130 atoms): 70 s on 4 vCPUs (AMD EPYC).", "r²SCAN+rVV10 relaxation in VASP, with the learned potential PET-MAD choosing the steps, 8 runs (128 to 130 atoms): 800 to 3,467 s each on 32 vCPUs (AMD EPYC, Intel Xeon).", "r²SCAN+rVV10 single point in VASP, after a rough start in RPBE, 11 runs (128 to 130 atoms): 515 to 1,490 s each on 32 vCPUs (AMD EPYC, Intel Xeon).", "r²SCAN+rVV10 relaxation of a molecule in VASP, with the learned potential PET-MAD choosing the steps (2 atoms): 92 s on 8 vCPUs (AMD EPYC).", "r²SCAN+rVV10 single point of a molecule in VASP, after a rough start in RPBE (2 atoms): 130 s on 8 vCPUs (AMD EPYC).", "r²SCAN+rVV10 search for saddles and their ends in VASP, with the learned potential PET-MAD choosing the steps (130 atoms): 55,422 s on 32 vCPUs (AMD EPYC).", "rev-vdW-DF2 single point in VASP, after a rough start in RPBE, 5 runs (128 to 130 atoms): 597 to 1,041 s each on 16 vCPUs (AMD EPYC, Intel Xeon).", "RPBE single point in VASP, after a rough start in RPBE, 5 runs (128 to 130 atoms): 534 to 3,108 s each on 16 vCPUs (AMD EPYC, Intel Xeon).", "HSE06-D3(BJ) single point in VASP, after a rough start in RPBE, 5 runs (128 to 130 atoms): 1,227 to 1,998 s each on 32 vCPUs (AMD EPYC, Intel Xeon).", "rev-vdW-DF2 single point of a molecule in VASP, after a rough start in RPBE (2 atoms): 137 s on 8 vCPUs (AMD EPYC).", "RPBE single point of a molecule in VASP, after a rough start in RPBE (2 atoms): 50 s on 8 vCPUs (AMD EPYC).", "HSE06-D3(BJ) single point of a molecule in VASP, after a rough start in RPBE (2 atoms): 31 s on 8 vCPUs (AMD EPYC).", "r²SCAN+rVV10 force constants by finite differences in VASP, 4 runs (128 to 130 atoms): 9,687 to 13,984 s each on 32 vCPUs (AMD EPYC, Intel Xeon).", "r²SCAN+rVV10 force constants by finite differences in VASP (2 atoms): 271 s on 8 vCPUs (AMD EPYC)."]}